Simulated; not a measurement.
{"formula": "Ti7SiN8", "space_group": "Fm-3m", "property": "optical response and colour of a metal", "method": {"name": "r²SCAN", "program": "dft", "known_error": "In our tests on 21 metals, its reflectance near 633 nm missed the measured one by 4 percentage points in the median, but by 19 to 28 in copper, TiN and AuAl₂, and in an earlier test by 38 in VN."}, "notes": ["The spectrum is that of independent particles, without local fields or spin–orbit coupling. The free electrons' damping isn't calculated, but taken as 0.1 eV. The transitions between bands are smeared by 0.1 eV, and their lifetimes, which would smooth peaks and dips, are left out.", "A reflectance is a flat surface's at normal incidence, and the colour is that of its mirror reflection in daylight. They and ε are means over polarisations. The film is free-standing and has that mean ε, and the sunlight is AM1.5G. The sphere is far smaller than the wavelength, and a value for a range is a mean over photon energy.", "The lowest plasmon is taken as the first energy at which ε₁ rises through zero with an ε₂ under 2, or under 5 if that zero is sharp. The strongest peak of energy loss can lie far higher. Over 8 eV ε₁ often grazes zero, so the plasmon can be many eV wide, and another zero could have counted. Its energy hasn't been tested against measurement."], "structure": {"cell": {"a": 8.403}, "sites": [["Ti", "4a", 0, 0, 0], ["Ti", "24d", 0, 0.25, 0.25], ["Si", "4b", 0.5, 0.5, 0.5], ["N", "8c", 0.25, 0.25, 0.25], ["N", "24e", 0.2688, 0, 0]], "relaxed_in": "r²SCAN", "starting_structure": "an ordered model of a disordered alloy, made by putting other elements into a structure from the Materials Project or the Crystallography Open Database and relaxing it with the learned potential PET-OMat"}, "values": {"unscreened_plasma_energy_of_free_electrons_eV": 5.37, "lowest_plasmon_eV": 13.72, "interband_onset_eV": null, "reflectance_percent": {"450 nm": 35, "550 nm": 66, "633 nm": 73, "650 nm": 74}, "permittivity_at_633_nm": {"ε1": -9.8, "ε2": 6.6}, "interband_ε2": {"0.5 eV": 52, "0.75 eV": 40, "1 eV": 25, "1.25 eV": 20, "1.5 eV": 11, "2 eV": 6.0, "3 eV": 2.8, "5 eV": 5.9}, "plasmonic_quality_−ε1/ε2_at_633_nm": 1.5, "colour_CIELAB": {"L*": 85, "a*": -5, "b*": 29, "C*": 29}, "sunlight_absorbed_by_an_opaque_piece_percent": 30, "daylight_through_a_10_nm_film_percent": 55, "absorption_of_a_small_sphere_in_water_um2_per_um3": {"400 to 700 nm": 43, "700 to 1350 nm": 3.7}, "mean_interband_ε2_from_800_to_2500_nm": 28}, "ground_state": {"method": "r²SCAN", "program": "dft", "energy_above_hull_meV_per_atom": 175, "magnetic_order": "none"}, "notes_on_the_results": {"notes": ["The mean ε₁ first rises through zero at 2.92 eV, but with an ε₂ of 3.0 that is too damped to count as a plasmon. With such a loss a zero counts only if its width is under a fifth of its energy, and this one's width is 0.83 eV. The lowest zero that is sharp, or has little loss, is the plasmon at 13.72 eV.", "Up to 8 eV, the mean ε₂ of the transitions between bands has a local peak of 10 at 7.1 eV. It is already over 1 at 0.3 eV, the lowest energy that is looked at, so no onset is given. A clear window, in which it stays under 1 just above the plasmon, is looked for only where the plasmon lies under 5 eV.", "Between 0.5 and 5 eV, a small sphere of it in water absorbs with its most prominent peak at 2.56 eV, where its cross-section for each volume is 77 μm² per μm³ and ε is −2.9 + 3.4i. The sphere's plasmon needs ε₁ near −3.5 and a small ε₂."]}, "run_times": {"this_property": ["r²SCAN single point with independent-particle optics (16 atoms, 432 k-points, 87 empty bands): 16 min on 4 vCPUs (AMD EPYC)."]}}